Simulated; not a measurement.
{"formula": "Rb2CuAuF6", "space_group": "I4/mmm", "property": "Bader charges", "method": {"name": "r²SCAN, with Bader's analysis of the density", "program": "our DFT code", "known_error": "In our tests on over 100 crystals, our DFT code's and VASP's mean charges of an element differed by 0.01 e in the median, and by about 0.3 e at most, in perchlorates, where our DFT code's match a calculation with all the electrons."}, "notes": ["Sites are numbered by element in the order of the structure's list, and are given only where an element's atoms differ by 0.05 e or more.", "A Bader charge is not an oxidation state: in a salt it's usually smaller, and in an alloy it also counts how the atoms share the space.", "Our own script averages the atoms' charges, and gives any maximum of the density on a bond between two like atoms of a non-metal or metalloid to those atoms.", "The values leave out spin–orbit coupling.", "The remaining notes are on the crystal's structure and ground state.", "r²SCAN can choose the wrong magnetic order, or give one to a crystal that really has none."], "caution": "The crystal's structure or ground state is in some doubt; see the notes after the results.", "structure": {"cell": {"a": 5.943, "c": 9.143}, "sites": [["Rb", "4d", 0, 0.5, 0.25], ["Cu", "2a", 0, 0, 0], ["Au", "2b", 0, 0, 0.5], ["F", "4e", 0, 0, 0.2036], ["F", "8h", 0.2487, 0.2487, 0]], "relaxed_in": "r²SCAN", "starting_structure": "a calculated one from the Open Quantum Materials Database"}, "values": {"mean_charges_e": {"Rb": 0.91, "Cu": 1.4, "Au": 1.12, "F": -0.72}, "charges_of_unlike_sites_e": {"F1": -0.76, "F2": -0.71}, "mean_basin_volumes_Å3": {"Rb": 24.6, "Cu": 8.7, "Au": 18.6, "F": 14.1}}, "ground_state": {"method": "r²SCAN", "program": "our DFT code", "energy_above_hull_meV_per_atom": 54, "magnetic_order": "antiferromagnetic"}, "notes_on_the_results": {"notes": ["The remaining notes are on the crystal's structure and ground state.", "In its magnetic order, a distortion strains the crystal by up to 2.0% and shifts atoms by up to 0.10 Å, which is averaged out in the structure that is given.", "Without a U, the gap in r²SCAN of a compound with moments on an open d shell can be several times too narrow."]}, "run_times": {"this_property": ["Our DFT code, r²SCAN single point with Bader charges (20 atoms, 128 k-points, spin-polarised): 15 s on 16 vCPUs (AMD EPYC)."]}}